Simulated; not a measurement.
{"material": "amorphous Ge₁₂Se₈₈", "family": "infrared chalcogenide glasses", "design": {"base": "Se", "second": "Ge", "second_percent": 12, "third": null, "third_percent": 0, "fourth": null, "fourth_percent": 0}, "nominal_atomic_percent": {"Ge": 12.0, "Se": 88.0}, "method": "One cell of this glass, which learned potentials quenched from the melt and DFT then relaxed. One cell's values scatter about the glass's. The melts were cooled under a load, which was chosen to bring six trial glasses near their measured densities. So fast a quench leaves more disorder than a real glass has, and the composition may really crystallise or unmix. VASP then calculated the cells in r²SCAN+rVV10 at one k-point, without spin. A cell counts as relaxed if no force is over 0.15 eV/Å. A learned potential proposes how the ions follow a strain or a field, and directions in which it slides are pinned. That can leave one cell's modulus a fifth too high. The moduli are Voigt's averages, an upper bound. Neighbours are counted within 0.4 Å of the sum of their covalent radii but not across four-membered rings, and their means are over the atoms. The mean bond length averages each kind of bond's median. The formation energy is from the elements' crystals and molecules, whose runs had their own cutoff and k-meshes, with no correction. The electrons' responses are plain r²SCAN's. The spectrum is of independent electrons on a finer mesh, with the empty bands raised by HSE06's shift. Tauc's line is fitted where α is 100,000 to 400,000 per cm. The index is at 1550 nm, from that spectrum alone. The index leaves out the defects' absorption, below the Tauc gap or under 0.25 eV in r²SCAN. A nearly gapless cell's index can be a fifth from the others'.", "check_against_measurements": {"summary": "Against measurements on chalcogenide films and glasses, this method's mean error, and its root-mean-square error in a change, were: density 3% low and 4% (32 cases, and 1 with no value); Young's modulus 14% low and 20% (32 cases); index 7% high and 11% (18 cases); dielectric constant κ 4% high and 24% (8 cases, and 2 with no value); Tauc gap 22% low and 29% (27 cases). Over amorphous materials of all sorts, they were 1% high and 2% for 50 bond lengths, and 1% high and 13% for 53 coordination numbers. Between like materials the Tauc gap did no better than predicting no change. There were too few cases to judge dielectric constant κ. No formation energy or thermal conductivity was compared.", "properties": {"density": {"bar": "met", "least_change_taken_as_resolved": "10%"}, "Young's modulus": {"bar": "missed, with an error in a change of 20%, against a bar of 13% and 44% for predicting no change", "least_change_taken_as_resolved": "22%"}, "refractive index": {"bar": "missed, with an error in a change of 11%, against a bar of 3.5% and 22% for predicting no change", "least_change_taken_as_resolved": "13%"}, "mean bond length": {"bar": "missed, with an error in a change of 2.7% among films, against a bar of 2% and 22% for predicting no change", "least_change_taken_as_resolved": "4%"}, "mean coordination number": {"bar": "missed, with an error in a change of 13% (15% among films), against a bar of 10% and 69% for predicting no change", "least_change_taken_as_resolved": "17%"}}, "failed": {"Tauc gap, between like materials": "an error in a change of 29%, against a bar of 9% and 24% for predicting no change"}}, "atoms_in_the_cell": {"Ge": 12, "Se": 88}, "density_g_per_cm3": 4.264, "youngs_modulus_gpa": 12.636, "mean_coordination": 2.24, "mean_bond_length_angstrom": 2.368, "formation_energy_ev_per_atom": -0.022, "bulk_modulus_gpa": 10.242, "shear_modulus_gpa": 4.881, "failures": [], "structure_from_the_learned_potential": {"cubic_cell_side_angstrom": 14.559, "positions_angstrom": {"Ge": [[12.833, 8.935, 5.057], [6.028, 13.019, 11.965], [13.987, 4.341, 9.276], [8.353, 4.033, 8.258], [0.16, 7.588, 7.843], [14.531, 12.086, 13.206], [8.648, 3.732, 1.428], [5.873, 5.233, 6.1], [3.296, 10.809, 13.069], [14.103, 1.953, 7.495], [12.381, 10.257, 8.131], [6.976, 1.346, 13.977]], "Se": [[9.02, 2.182, 6.959], [12.718, 5.153, 11.122], [8.978, 12.807, 3.244], [13.69, 10.805, 6.229], [8.731, 8.022, 9.304], [2.86, 8.527, 13.743], [6.879, 9.713, 5.472], [5.798, 2.555, 12.306], [14.166, 7.044, 5.578], [4.296, 6.997, 5.893], [11.411, 4.803, 3.411], [10.153, 10.327, 7.212], [2.649, 5.114, 3.101], [12.871, 14.53, 7.109], [13.036, 8.974, 12.283], [6.253, 3.769, 9.317], [6.781, 2.271, 1.552], [14.308, 13.183, 8.402], [8.073, 6.032, 1.742], [12.872, 9.2, 2.668], [8.049, 5.924, 6.846], [0.903, 11.639, 0.777], [12.442, 10.898, 13.411], [9.932, 2.955, 3.294], [5.236, 5.757, 13.167], [9.141, 0.928, 8.957], [2.648, 5.386, 5.421], [6.047, 10.901, 2.066], [12.155, 0.028, 13.923], [9.41, 7.14, 12.684], [7.928, 10.021, 0.945], [4.618, 14.343, 10.506], [5.039, 7.889, 14.325], [5.998, 4.043, 4.056], [2.838, 11.625, 4.151], [13.507, 7.237, 13.925], [9.208, 9.662, 2.971], [3.032, 8.861, 9.898], [5.436, 9.266, 3.606], [5.451, 10.721, 12.098], [12.577, 12.717, 2.46], [1.16, 13.278, 4.386], [4.596, 7.074, 9.638], [1.282, 5.722, 8.805], [13.546, 3.471, 0.871], [3.744, 5.749, 11.403], [2.108, 14.402, 6.3], [0.295, 2.188, 9.738], [2.207, 8.74, 2.241], [0.075, 5.953, 12.398], [2.918, 0.223, 11.966], [9.903, 9.822, 10.485], [14.148, 14.363, 12.685], [12.81, 3.921, 7.244], [12.714, 8.079, 9.02], [7.644, 6.981, 11.115], [10.805, 8.117, 2.265], [4.782, 12.029, 7.745], [1.182, 2.799, 0.523], [13.548, 3.958, 3.244], [1.104, 6.723, 2.264], [8.306, 13.079, 11.323], [1.534, 11.358, 11.552], [5.944, 14.087, 4.815], [12.719, 0.378, 1.606], [3.09, 12.341, 0.328], [1.382, 2.026, 5.963], [6.138, 13.706, 14.229], [10.511, 8.576, 5.682], [11.096, 12.841, 4.253], [10.878, 2.099, 9.973], [3.394, 1.787, 3.135], [3.64, 2.329, 13.073], [9.609, 3.64, 13.805], [9.267, 1.358, 13.355], [8.13, 11.907, 9.278], [9.8, 4.232, 10.179], [4.682, 14.351, 2.848], [1.88, 9.267, 7.911], [9.171, 9.475, 12.695], [1.419, 1.002, 2.121], [5.811, 5.699, 2.425], [5.599, 9.87, 7.416], [8.116, 0.206, 4.291], [6.8, 13.275, 7.866], [5.01, 3.411, 7.381], [12.776, 11.985, 9.74], [1.716, 9.582, 4.483]]}}, "structure_relaxed_by_dft": {"cubic_cell_side_angstrom": 14.496, "positions_angstrom": {"Ge": [[12.457, 8.62, 5.255], [6.045, 13.2, 11.727], [14.044, 4.167, 9.276], [8.189, 3.573, 8.026], [14.463, 7.47, 7.998], [0.135, 12.43, 13.588], [8.686, 4.022, 1.102], [5.754, 5.19, 6.039], [3.404, 11.172, 13.062], [13.739, 1.778, 7.425], [11.843, 9.894, 8.373], [7.277, 1.473, 13.67]], "Se": [[9.323, 2.13, 6.484], [13.052, 4.773, 11.358], [9.02, 12.38, 2.941], [13.191, 10.515, 6.506], [8.403, 7.79, 9.896], [2.863, 8.944, 13.741], [6.272, 9.199, 5.983], [6.429, 2.594, 11.757], [14.033, 6.905, 5.708], [3.924, 6.731, 6.186], [11.813, 4.953, 2.887], [9.676, 9.714, 7.333], [2.662, 5.17, 3.055], [12.754, 14.132, 7.057], [13.093, 9.511, 12.077], [6.104, 2.599, 8.625], [6.729, 2.683, 1.12], [13.742, 12.915, 8.803], [7.927, 6.29, 1.006], [12.412, 9.01, 2.89], [7.71, 5.785, 7.267], [1.306, 11.817, 1.084], [12.607, 11.139, 13.675], [9.902, 3.605, 3.136], [4.34, 5.813, 12.952], [9.301, 0.6, 8.296], [2.477, 5.051, 5.387], [5.703, 10.696, 2.665], [12.305, 0.16, 0.518], [10.124, 6.682, 12.705], [7.395, 9.646, 1.44], [4.406, 14.331, 10.363], [5.007, 7.883, 13.661], [6.164, 4.406, 3.81], [2.772, 11.451, 4.455], [13.615, 7.654, 13.572], [8.695, 9.043, 3.396], [2.439, 8.839, 10.258], [4.915, 8.975, 4.059], [5.461, 10.903, 11.902], [12.701, 12.355, 3.268], [1.53, 13.407, 4.067], [4.648, 7.991, 9.963], [1.309, 5.671, 8.812], [13.95, 3.537, 0.187], [4.646, 5.755, 10.491], [2.018, 0.069, 6.124], [0.386, 1.943, 9.493], [1.806, 8.758, 2.37], [0.289, 6.233, 12.222], [3.131, 0.666, 12.071], [9.305, 9.743, 11.109], [14.178, 0.263, 13.564], [12.572, 3.872, 7.428], [12.449, 7.757, 9.276], [7.981, 6.373, 11.673], [10.411, 7.822, 2.39], [5.164, 12.608, 6.772], [1.8, 3.437, 0.077], [13.586, 3.461, 2.547], [0.934, 6.628, 2.34], [8.236, 13.342, 10.812], [1.553, 11.974, 11.735], [6.833, 0.596, 4.223], [13.021, 0.143, 2.743], [3.394, 12.682, 0.43], [0.804, 1.982, 5.617], [6.322, 13.827, 13.997], [10.306, 7.856, 6.026], [10.74, 12.4, 4.527], [10.72, 1.693, 9.782], [3.454, 1.984, 3.186], [4.236, 2.813, 12.528], [10.026, 3.557, 13.662], [9.633, 1.229, 13.602], [7.92, 11.789, 9.053], [9.4, 3.658, 10.121], [4.742, 14.458, 3.386], [1.401, 9.374, 8.227], [9.512, 8.888, 13.26], [2.034, 1.415, 1.398], [5.835, 6.002, 2.116], [4.948, 10.397, 7.501], [8.442, 0.118, 2.555], [7.52, 12.865, 7.014], [4.984, 2.99, 6.597], [11.965, 11.777, 9.867], [1.321, 9.586, 4.623]]}}, "run_times": ["melt and quench on a learned NEP in LAMMPS, and an anneal on PET-MAD-S 1.6, 6 runs (100 atoms): 1,196 to 1,270 s each on 4 vCPUs (AMD EPYC).", "r²SCAN+rVV10 relaxation in VASP, 6 runs (100 atoms): 624 to 2,617 s each on 16 vCPUs (AMD EPYC).", "r²SCAN response to a field in VASP, with no result: 91 s on 16 vCPUs (AMD EPYC).", "r²SCAN+rVV10 elastic constants in VASP, 6 runs (100 atoms): 658 to 1,378 s each on 16 vCPUs (AMD EPYC, Intel Xeon).", "HSE06 levels in VASP, 4 runs (100 atoms): 181 to 1,139 s each on 16 vCPUs (AMD EPYC).", "r²SCAN optical spectrum in VASP, 4 runs (100 atoms): 422 to 878 s each on 16 vCPUs (AMD EPYC).", "r²SCAN response to a field in VASP, 3 runs (100 atoms): 1,862 to 2,674 s each on 16 vCPUs (AMD EPYC).", "r²SCAN+rVV10 force constants in VASP, 3 runs (100 atoms): 480 to 837 s each on 16 vCPUs (AMD EPYC, Intel Xeon)."]}